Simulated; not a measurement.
{"formula": "BaV2O6", "space_group": "C2/m", "property": "orbital make-up of the electronic states", "method": {"name": "r²SCAN, with Löwdin's projections of the states", "program": "our DFT code", "known_error": "In our tests on 61 crystals, our DFT code and VASP agreed within 0.05 eV on a centre and 1 point on a share nine times in ten, but another choice of orbitals often changes a share by 10 to 60% of itself, and typically moves a centre by 0.1 eV, or by 0.3 for an early metal's d and 0.7 for a metal's p."}, "notes": ["Our DFT code projects the states on free atoms' orbitals, made orthogonal by Löwdin's method, and our own script averages over energy, so counts and shares are approximate.", "A shell's centre is the mean energy of the middle 80% of its filled states, over all its element's atoms, and its marks are the means around their 10% and 90% points. Its count includes its share of the bonds, so a formally empty shell has one too.", "What a shell has below the lowest energy that is counted, as in the 2s bands of N, O and F, is left out, so its count can be short.", "Energies are from the valence-band top, and states are counted down to −12 eV, or −17 for Ba 5p. A shell may have gaps between its marks, so its centre is a mean and needn't be a level. Weight in a distant band can pull a mark far out, and the centre too.", "The shares of the highest filled and the lowest empty state are means over any states that are degenerate with them. Those within 0.3 eV can differ, since a flatter band nearby can outweigh that state.", "The rest of the states lies in shells that aren't named, such as most elements' outer s, or in no orbital, as between the atoms. Most metals' empty p shells aren't projected on, so their neighbours' counts and shares take in part of that weight.", "The empty d shell of Ba is projected on for the shares, and not for the counts.", "The d shell of Ba is wide enough to take in part of the neighbours' states, so its weight in the filled states can be too high.", "These states are calculated without spin–orbit coupling, which would split Ba 5p.", "The remaining notes are on the crystal's structure and ground state.", "In our tests on thirteen oxides of pentavalent V, the gap in r²SCAN was from 13% narrower than the measured one to 30% wider, and more often wider."], "structure": {"cell": {"a": 9.112, "b": 3.659, "c": 7.66, "beta": 104.9}, "sites": [["Ba", "2a", 0, 0, 0], ["V", "4i", 0.1794, 0, 0.6241], ["O", "4i", 0.0101, 0, 0.6663], ["O", "4i", 0.2945, 0, 0.8342], ["O", "4i", 0.3054, 0, 0.4377]], "relaxed_in": "r²SCAN", "starting_structure": "a calculated one from the Alexandria database"}, "values": {"filled_shells": {"Ba 5p": {"electrons_per_atom": 5.8, "centre_eV": -10.5, "lower_mark_eV": -11.0, "upper_mark_eV": -9.2}, "V 3d": {"electrons_per_atom": 2.9, "centre_eV": -3.26, "lower_mark_eV": -4.6, "upper_mark_eV": -1.7}, "O 2p": {"electrons_per_atom": 4.8, "centre_eV": -2.27, "lower_mark_eV": -4.3, "upper_mark_eV": -0.5}}, "shares_within_0.3_eV_of_the_valence_band_top_percent": {"O 2p": 95, "V 3d": 2, "Ba 5d": 1, "the rest": 2}, "shares_within_0.3_eV_of_the_conduction_band_bottom_percent": {"V 3d": 76, "O 2p": 18, "Ba 5d": 2, "the rest": 4}, "shares_of_the_highest_filled_state_percent": {"O 2p": 97, "the rest": 2}, "shares_of_the_lowest_empty_state_percent": {"V 3d": 74, "O 2p": 23, "Ba 5d": 2, "the rest": 1}}, "ground_state": {"method": "r²SCAN", "program": "our DFT code", "energy_above_hull_meV_per_atom": 83, "magnetic_order": "none"}, "notes_on_the_results": {"notes": ["The highest energy at which Ba 5p holds most of the states is −10.19 eV, and the next band begins 5.05 eV above that.", "The remaining notes are on the crystal's structure and ground state.", "The crystal lies 83 meV per atom above another structure of this formula, one from the Materials Project in space group C222."]}, "run_times": {"this_property": ["Our DFT code, r²SCAN single point with density of states, 2 runs (9 atoms, 256 k-points, 2,048-point k-mesh for the density of states): 19 to 24 s each on 16 vCPUs (AMD EPYC).", "Of these, the runs added for the analysis of the shells (methods run: r²SCAN) used 6.4 vCPU-minutes.", "Of these, the runs added for the analysis of the band edges (methods run: r²SCAN) used 5.1 vCPU-minutes.", "A calculation may also rest on runs that weren't added for it."]}}